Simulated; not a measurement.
{"formula": "Nb2(PO4)3", "space_group": "C2/c", "property": "relaxed structure and formation energy", "method": {"name": "r²SCAN", "program": "dft", "known_error": "On oxides and halides in our tests, it missed measured formation enthalpies by 0.07 eV per atom and volumes by 1% on average. Its competing phases and elements may have used any of our builds. Put on one zero, their energies agreed within 0.13 meV per atom in nine of ten, but about one magnetic run in fifty ended in another state."}, "notes": ["A learned potential took the relaxation's first steps, and DFT finished it. No distortion of lower symmetry was looked for, except any that an order of spins or orbitals brings, so the crystal may be unstable against one.", "The hull is built from a list of measured and predicted phases of these elements, in the same method. Most of those were relaxed by a learned potential and then loosely by DFT, which in a few left the potential's cell as it was.", "In our tests the cohesive energies of 22 transition metals missed by 0.4 eV per atom on average, and a compound carries its elements' errors in proportion.", "The states at the Fermi level are averaged over about 0.1 eV.", "A label such as P1 counts that element's sites, in the structure's order.", "The formation energy is relative to bcc Nb, black P (measured enthalpies usually start from red P or else from white P, which lies higher) and O₂ molecules.", "Without a U, r²SCAN can turn an insulating oxide or halide with moments into a metal.", "r²SCAN can give a metal moments that are too large, or that the real one lacks, and can choose the wrong order."], "caution": "Some of these results are doubtful; see the notes after them.", "values": {"formation_energy_eV_per_atom": -2.595, "energy_above_hull_meV_per_atom": 0, "cohesive_energy_eV_per_atom": 5.95, "band_gap_eV": 0.0, "states_at_fermi_level_per_eV_per_atom": 0.16, "unenhanced_sommerfeld_coefficient_mJ_per_K2_per_mol_of_atoms": 0.39, "density_g_per_cm3": 3.18, "volume_Å3_per_atom": 14.47, "magnetic_order": "ferromagnetic", "kind_of_order_is_decided_in_this_method": false, "net_moment_μB_per_formula_unit": 1.0, "dimensions_of_bonding": 3, "is_polar": false, "nearest_neighbours_Å": {"P–O": 1.52, "Nb–O": 1.96}, "neighbours": {"Nb": "6 O at 1.96 to 2.02 Å [NbO₆ octahedron]", "P1 and P2": "4 O at 1.52 to 1.54 Å", "O1, O2, O3, O4, O5 and O6": "1 P at 1.52 to 1.54 Å and 1 Nb at 1.96 to 2.02 Å (P–O–Nb 149 to 159°)"}, "lowest_mixture_of_other_formulas": [{"formula": "Nb5O2(PO4)7", "space_group": "C2/c", "share_of_atoms": 0.988, "formation_energy_eV_per_atom": -2.613}, {"formula": "P", "share_of_atoms": 0.012}], "energy_above_that_mixture_meV_per_atom": -14}, "measured": ["Measured at an unlisted temperature, in space group R-3c: a = 8.697 Å and c = 22.123 Å (Acta Crystallographica C 45, 699, 1989; COD 1001855). The relaxed volume is 1.8% larger. The relaxed crystal is less symmetric than the measured one: its cell's shape differs by strains of up to 0.6%, and its atoms are displaced by up to 0.12 Å.", "Measured on Nb2P3O12 (R-3c): volume 14.21 Å³/atom (diffraction)."], "structure": {"cell": {"a": 15.166, "b": 8.751, "c": 8.925, "beta": 123.86}, "sites": [["Nb", "8f", 0.1073, 0.2491, 0.0757], ["P", "4e", 0, 0.4673, 0.25], ["P", "8f", 0.1404, 0.1114, 0.7449], ["O", "8f", 0.0465, 0.1822, 0.5738], ["O", "8f", 0.0653, 0.4318, 0.9176], ["O", "8f", 0.0768, 0.3682, 0.2331], ["O", "8f", 0.133, 0.138, 0.9064], ["O", "8f", 0.1421, 0.0625, 0.2191], ["O", "8f", 0.2429, 0.1789, 0.7789]], "relaxed_in": "r²SCAN", "before_relaxation": {"source": "a measured one from the Crystallography Open Database", "space_group": "R-3c", "cell": {"a": 8.697, "c": 22.123}, "sites": [["Nb", "12c", 0, 0, 0.1413], ["P", "18e", 0.2821, 0, 0.25], ["O", "36f", 0.0289, 0.1981, 0.1943], ["O", "36f", 0.0308, 0.2012, 0.9084]]}}, "notes_on_the_results": {"notes": ["The crystal's relaxation began in space group R-3c with 34 atoms in the primitive cell, and didn't keep that symmetry.", "Through its 6 O, Nb shares corners with 6 P. Through its 4 O, each P shares corners with 4 Nb.", "Another structure of this formula, a measured one (COD 1001855) in space group R-3c, lies 1 meV per atom above the crystal, which counts as a tie, and has nearly the same volume.", "The magnetic order is undecided, since the lowest states are too close to rank with confidence.", "The starting structure's symmetry leaves electrons in a partly filled degenerate level, so strains that split it were tried too, and led to this state.", "Its Fermi level lies about 0.2 eV above a gap of about 3.4 eV, with 2 electrons between them for every 34 atoms."]}, "run_times": {"relaxation_and_ground_state": ["The learned potential PET-MAD, first guess at the structure, which DFT may not use (34 atoms): 10 s on 4 vCPUs (Intel Xeon).", "r²SCAN single point, 2 runs (34 atoms): 14 s (4×4×4 k-mesh, light settings) and 23 s (25 k-points, spin-polarised) on 4 vCPUs (AMD EPYC).", "r²SCAN single point, 28 runs (spin-polarised): from 9 s (34 atoms, 4×4×4 k-mesh, light settings) to 2.3 min (68 atoms, 108 k-points) on 16 vCPUs (AMD EPYC), summing to 18 min.", "r²SCAN relaxation, 9 runs (spin-polarised): from 21 s (34 atoms, 108 k-points, 2 steps) to 2.3 min (34 atoms, 72 k-points, 14 steps) on 16 vCPUs (AMD EPYC), summing to 11 min.", "r²SCAN single point with band energies, 2 runs (34 atoms, 200 k-points, spin-polarised): 39 s (bands at 29 k-points) and 67 s (bands at 141 k-points) on 16 vCPUs (AMD EPYC).", "Together these used 8.3 vCPU-hours."]}}